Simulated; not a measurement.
{"formula": "ZnSb2O6", "space_group": "P4_2/mnm", "property": "point defect", "of": {"defect": "Cl on O's site", "site": ["O", "4f", 0.3111, 0.3111, 0]}, "method": {"name": "HSE06 supercell at one k-point, with the atoms held where r²SCAN left them after a search in PBEsol, and corrected for its size", "program": "VASP 6.6.1, with our DFT code for the band gap and the permittivities, and pydefect 0.10.1 for the correction"}, "notes": ["Charges from +1 to −1 were calculated, in a supercell of 90 atoms whose images lie 10.4 Å apart. There, at one mean-value k-point, away from Γ, VASP relaxed twelve defect structures with PBEsol, and then, with r²SCAN, the best at each charge that the defect held. A relaxation stops, often at its first step in the second functional, once it is predicted to gain under 4 meV more in the first or 8 meV in the second, and that gain is counted. One that runs out of steps may have up to 50 meV left. The size correction (after Kumagai and Oba) uses a static permittivity of 10.0 to 12.6 by axis. Of two sites it is on the one that is lowest at a charge of +1, by 0.17 eV in PBEsol. Its other charges were started only there, and on another site its levels may differ.", "Only the nearest neighbours are listed, so longer bonds may be left out.", "The remaining notes are on the crystal's structure and ground state.", "The gap of an oxide of Zn, Cd, In or tetravalent Sn in r²SCAN is often half the real one."], "caution": "Some of these results are doubtful; see the notes after them.", "structure": {"cell": {"a": 4.682, "c": 9.294}, "sites": [["Zn", "2a", 0, 0, 0], ["Sb", "4e", 0, 0, 0.3322], ["O", "4f", 0.3111, 0.3111, 0], ["O", "8j", 0.3007, 0.3007, 0.3267]], "relaxed_in": "r²SCAN", "starting_structure": "a measured one from the Crystallography Open Database"}, "values": {"host_band_gap_eV": 2.77, "stable_charges": [1, 0], "transition_levels": [{"charges": "+1/0", "above_valence_band_eV": 2.74, "below_conduction_band_eV": 0.03, "kind": "shallow donor"}]}, "ground_state": {"method": "r²SCAN", "program": "our DFT code", "energy_above_hull_meV_per_atom": 0, "magnetic_order": "none"}, "notes_on_the_results": {"notes": ["VASP then ran HSE06 on two of the defect's structures and on the perfect cell, with the atoms held. Those are the states that were stable in r²SCAN or might become so, and the hybrid hasn't tested any other charge. The valence-band top is the perfect cell's highest level, moved by r²SCAN's step from its k-point to the true top, and the gap of 2.8 eV is HSE06's by our DFT code. These values leave out spin–orbit coupling, which hardly changes the ground state's gap.", "As the Fermi level rises through the gap, the defect's charge goes from +1 to 0. (+1/0) is shallow: no deeper state of its electron was found, and a hydrogen-like model with a calculated band mass of 0.25 free-electron masses binds it by roughly 0.025 eV. No negative state was found to be stable in the gap.", "Counting from the valence-band top, the study from r²SCAN's energies, in the same gap, has (+1/0) shallow, about 0.025 eV from the conduction-band bottom by a hydrogen-like model.", "At a charge of +1, it has 1 Zn at 2.25 Å, 2 Sb at 2.40 Å and 3 O at 2.71 Å, where O had 2 Sb at 2.00 Å, 1 Zn at 2.06 Å and 1 O at 2.50 Å, and lies 0.4 Å off the site.", "In HSE06 some of the charge is in a band at a charge of 0, so that state is left out.", "At a charge of −1 the extra electrons spread widely from each of the search's usual starting structures that settled in PBEsol, whose conduction band lies too low. So four distorted starting structures were relaxed again at a k-point where that band lies 0.97 eV higher. None gave a settled structure with those electrons localised in the gap. A DX centre isn't ruled out.", "These further numbers aren't settled. A state at a charge of 0 isn't counted, since some of the charge is in a band. If it is counted, then by HSE06's own states, at +1 and 0, (+1/0) lies 0.59 eV inside the conduction band. The energy of so spread an electron depends on the cell. At its one k-point, the perfect crystal's lowest empty level lies 0.82 eV above the conduction-band bottom, and the electron gains up to 0.13 eV by exchange with itself.", "A shallow level's depth isn't the hybrid's own, since the model takes its mass and permittivity from the study in r²SCAN. HSE06 often makes so wide a gap too narrow, by a few tenths of an eV or, in the widest, by over 2 eV, so levels may lie further from one edge or both than is given, and one just inside the true gap may be missed."], "on_the_method": {"known_error": "Twenty donors' levels were 0.13 eV from measured ones on average, but the eight deeper than 0.1 eV were 0.3 off and the worst 1.2."}}, "run_times": {"this_property": ["Our DFT code, r²SCAN single point (18 atoms, 75 k-points): 7 s on 4 vCPUs (Intel Xeon 6975P-C).", "Our DFT code, HSE06 single point with band energies (18 atoms, 75 k-points, bands at 2 k-points): 68 s on 16 vCPUs (AMD EPYC).", "Our DFT code, r²SCAN single point with band energies (18 atoms, 108 k-points, bands at 4 k-points): 11 s on 4 vCPUs (Intel Xeon Platinum 8488C).", "Our DFT code, r²SCAN DFPT Γ-point phonons, permittivity and Born charges with their ground state (18 atoms, 64 k-points, further k-points of its own for the field's response): 2.4 min on 4 vCPUs (AMD EPYC).", "pydefect, finite-size charge corrections, 13 runs: 2 to 3 s each on 4 vCPUs, summing to 31 s.", "Its runs, timed or not, include those on the perfect crystal, and the semilocal search for the defect's structures."]}}